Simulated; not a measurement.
{"formula": "V4Rh5Pt4", "space_group": "I4/m", "property": "orbital make-up of the electronic states", "method": {"name": "r²SCAN, with Löwdin's projections of the states", "program": "our DFT code", "known_error": "In our tests on 61 crystals, our DFT code and VASP agreed within 0.05 eV on a centre and 1 point on a share nine times in ten, but another choice of orbitals often changes a share by 10 to 60% of itself, and typically moves a centre by 0.1 eV, or by 0.3 for an early metal's d and 0.7 for a metal's p."}, "notes": ["Our DFT code projects the states on free atoms' orbitals, made orthogonal by Löwdin's method, and our own script averages over energy, so counts and shares are approximate.", "A shell's centre is the mean energy of the middle 80% of its filled states, over all its element's atoms, and its marks are the means around their 10% and 90% points. Its count includes its share of the bonds, so a formally empty shell has one too.", "Energies are from the Fermi level, and states are counted down to −12 eV, or −17 for V 3d. A shell may have gaps between its marks, so its centre is a mean and needn't be a level. Weight in a distant band can pull a mark far out, and the centre too.", "Densities of states are of both spins, and are converged to about 5%, except beside narrow peaks and in dips. Those at the Fermi level are averaged over about 0.1 eV, so beside a steep edge they take in its tail.", "The rest of the states lies in shells that aren't named, such as most elements' outer s, or in no orbital, as between the atoms. Most metals' empty p shells aren't projected on, so their neighbours' counts and shares take in part of that weight.", "These states are calculated without spin–orbit coupling, which would split Pt 5d.", "The remaining notes are on the crystal's structure and ground state.", "r²SCAN can give a metal moments that are too large, or that the real one lacks, and can choose the wrong order."], "values": {"filled_shells": {"V 3d": {"electrons_per_atom": 3.8, "centre_eV": -2.36, "lower_mark_eV": -5.3, "upper_mark_eV": -0.3}, "Rh 4d": {"electrons_per_atom": 8.2, "centre_eV": -3.14, "lower_mark_eV": -5.4, "upper_mark_eV": -1.0}, "Pt 5d": {"electrons_per_atom": 8.9, "centre_eV": -3.97, "lower_mark_eV": -6.0, "upper_mark_eV": -1.4}}, "states_at_the_fermi_level_per_eV_per_atom": 0.81, "mean_states_per_eV_per_atom_in_ranges_from_the_fermi_level": {"−1.5 to 0 eV": 0.93, "−0.3 to 0 eV": 0.88, "0 to 0.3 eV": 0.72, "0 to 1.5 eV": 1.18}, "shares_at_the_fermi_level_percent": {"V 3d": 45, "Rh 4d": 30, "Pt 5d": 15, "the rest": 10}, "states_at_the_fermi_level_per_eV_per_atom_of_its_element": {"V 3d": 1.18, "Rh 4d": 0.62, "Pt 5d": 0.41}}, "structure": {"cell": {"a": 9.737, "c": 3.838}, "sites": [["V", "8h", 0.1419, 0.2283, 0], ["Rh", "2a", 0, 0, 0], ["Rh", "8h", 0.3107, 0.4496, 0], ["Pt", "8h", 0.0889, 0.6228, 0]], "relaxed_in": "r²SCAN", "starting_structure": "a calculated one from the Alexandria database"}, "ground_state": {"method": "r²SCAN", "program": "our DFT code", "energy_above_hull_meV_per_atom": 41, "magnetic_order": "ferromagnetic"}, "notes_on_the_results": {"notes": ["Within 1.5 eV of the Fermi level the density of states, per eV and atom and averaged over about 0.1 eV, is highest (1.57) at +1.20 eV. Within 1.5 eV of the Fermi level it is lowest (0.66) at +0.25 eV."]}, "run_times": {"this_property": ["Our DFT code, r²SCAN single point with density of states (13 atoms, 10×10×10 k-mesh, 18×18×18 k-mesh for the density of states, spin-polarised): 4.7 min on 16 vCPUs (Intel Xeon)."]}}